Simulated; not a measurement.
{"material": "amorphous Nb₀.₉Si₀.₁O₂.₄₅ on monolayer MoSe₂", "family": "amorphous insulators on monolayer channels", "design": {"channel": "MoSe2", "host": "Nb", "guest": "Si", "share": 0.1, "nitrogen": 0}, "what": "one periodic stack of amorphous Nb₀.₉Si₀.₁O₂.₄₅ and monolayer MoSe₂, with two interfaces", "formula": "Mo12Nb30H8O85Se24Si3", "method": "A stack is periodic, with one perfect trigonal prismatic sheet of 12 formula units between the two faces of a film of the insulator. The film was melted and quenched alone by the learned potential PET-MAD, with every mass set to 25 u, and four hydrogens on each face, which extra anions balance (two H₂O in an oxide). Restraints kept it within 21 Å, the anions apart, and each hydrogen on an anion near its face. That potential, with D3's dispersion, laid the sheet on the film and set the stack's height. Then r²SCAN+rVV10 relaxed its atoms for up to about eight steps at Γ, and r²SCAN at one other k-point lined up the sheet and the film's middle by the potentials at their atoms. The insulator's edges are medians over 6 cells of the glass alone, which PET-MAD quenched and r²SCAN relaxed. They are from PBE0 with 1/ε∞ of exact exchange, in one snapshot of PET-MAD's zero-point and 300 K vibrations. The sheet is cut from the 2H crystal, as r²SCAN+rVV10 relaxes that. Its edges are the free sheet's in HSE06, each moved as spin–orbit coupling moves r²SCAN's. The code is our DFT code, but for the crystal, the spin–orbit shifts and the glass's ε∞, which are VASP's.", "check_against_measurements": {"summary": "This method failed its check, against 20 barriers for holes by photoemission on MoS₂ and WS₂ of one or more layers. A change of insulator was 1.31 eV off (root mean square), where 0.5 was allowed and predicting no change gives 1.28. The values were 1.0 eV off, and the worst, one each of TiO₂ and ZnO, 2.5 eV. Three changes of channel on silica were 0.95 eV off, against 0.57. Six conduction edges by internal photoemission were from 0.4 eV too low to 1.4 eV too high. These figures are from before hydrogen was tethered to the anions in the melt. The channel's gap, which the barrier for electrons subtracts, is unchecked, as are the density, the permittivity and the bonds.", "properties": {}}, "caveats": ["The barriers rest on the dipoles of the film's faces, which the potential and the assumed amount of hydrogen set, and the standard errors leave that out. The potential feels no long-range field, and nothing keeps a film unpolarised. So a stack's barriers are for the film's middle, between faces whose own can differ by 2 eV. An insulator that is grown on a sheet may meet it quite differently, and its screening of the sheet's gap isn't included.", "A stack has a gap if r²SCAN gives it over 0.3 eV at its one k-point. The others are averaged in, and the mean is unsound if they are the majority.", "By our own rule, a cell is partly crystallised if its cations' strongest Bragg peak is over half a perfect crystal's. Glassy ones have 0.15 to 0.4 of it, and some lie between.", "The hybrid's gaps of these glasses can miss those of real films by about 2 eV either way. Silica's is 9.9 eV against a measured 8.9 (Afanas'ev and Stesmans, 2000).", "The quick quench leaves defects in some films, such as molecules of water, or silicon with under four anions."], "this_stack": {"electron_barrier_ev": -0.217, "hole_barrier_ev": 3.638, "r2scan_gap_at_one_k_point_ev": 1.101}, "mean_of_all_stacks": {"electron_barrier_ev": -0.085, "hole_barrier_ev": 3.506, "percent_with_a_gap": 100.0}, "partly_crystallised": false, "strongest_bragg_peak_of_the_cations": 0.28, "closest_pair_across_without_hydrogen": {"atoms": "Se–O", "angstrom": 3.01}, "hydrogens_on_no_anion": 0, "oxygens_with_two_or_more_hydrogens": 1, "silicons_with_under_four_anions": 0, "quench_ps": 13.8, "structure_from_learned_potential": {"lattice_angstrom": [[11.46, 0.0, 0.0], [-5.73, 9.924, 0.0], [0.0, 0.0, 25.726]], "sites_fractional": [["Mo", 0.1792, 0.6529, 0.0716], ["Se", 0.8466, 0.3183, 0.0068], ["Se", 0.8457, 0.3207, 0.1355], ["Mo", 0.346, 0.9862, 0.0716], ["Se", 0.0142, 0.6542, 0.0067], ["Se", 0.012, 0.6524, 0.1355], ["Mo", 0.1798, 0.1529, 0.072], ["Se", 0.8463, 0.8203, 0.007], ["Se", 0.8455, 0.8179, 0.1364], ["Mo", 0.3457, 0.4863, 0.0714], ["Se", 0.0113, 0.1511, 0.009], ["Se", 0.0136, 0.1534, 0.1364], ["Mo", 0.5125, 0.8195, 0.0715], ["Se", 0.1786, 0.4858, 0.0073], ["Se", 0.1797, 0.4867, 0.1359], ["Mo", 0.5129, 0.3201, 0.0711], ["Se", 0.1792, 0.9862, 0.0074], ["Se", 0.1793, 0.9859, 0.1361], ["Mo", 0.68, 0.6535, 0.0709], ["Se", 0.3451, 0.3196, 0.0071], ["Se", 0.3471, 0.3204, 0.1357], ["Mo", 0.8461, 0.985, 0.0726], ["Se", 0.5121, 0.6531, 0.0069], ["Se", 0.513, 0.6527, 0.1356], ["Mo", 0.6798, 0.1531, 0.0716], ["Se", 0.3455, 0.8191, 0.0074], ["Se", 0.3462, 0.8201, 0.1359], ["Mo", 0.8473, 0.4869, 0.0704], ["Se", 0.5129, 0.153, 0.0073], ["Se", 0.5128, 0.154, 0.1358], ["Mo", 0.0123, 0.819, 0.0716], ["Se", 0.6793, 0.4866, 0.0063], ["Se", 0.6813, 0.4872, 0.1338], ["Mo", 0.0127, 0.3198, 0.072], ["Se", 0.6812, 0.986, 0.0079], ["Se", 0.679, 0.9862, 0.1358], ["O", 0.7152, 0.6699, 0.5428], ["O", 0.5444, 0.0606, 0.4597], ["O", 0.8659, 0.1578, 0.2432], ["Nb", 0.9081, 0.4329, 0.5089], ["O", 0.6083, 0.7271, 0.6251], ["Nb", 0.027, 0.1399, 0.7369], ["O", 0.3329, 0.6049, 0.7691], ["Nb", 0.5693, 0.4979, 0.3894], ["O", 0.7128, 0.9743, 0.3239], ["O", 0.0746, 0.233, 0.899], ["O", 0.3277, 0.0325, 0.3841], ["Nb", 0.7807, 0.7309, 0.6217], ["O", 0.5089, 0.7657, 0.5359], ["O", 0.9056, 0.9272, 0.6067], ["O", 0.402, 0.4786, 0.364], ["Nb", 0.4996, 0.874, 0.4821], ["Si", 0.5345, 0.9188, 0.8517], ["Nb", 0.9257, 0.4711, 0.6691], ["Nb", 0.6711, 0.8435, 0.373], ["Nb", 0.0688, 0.3291, 0.8417], ["O", 0.1416, 0.2228, 0.5014], ["O", 0.3381, 0.1215, 0.7544], ["Nb", 0.8448, 0.6792, 0.7568], ["Nb", 0.5341, 0.1601, 0.5162], ["O", 0.8277, 0.5319, 0.7084], ["Nb", 0.3399, 0.5777, 0.4035], ["O", 0.459, 0.9651, 0.5431], ["O", 0.663, 0.4937, 0.4517], ["Nb", 0.4334, 0.6603, 0.5995], ["O", 0.4423, 0.4252, 0.7418], ["O", 0.6463, 0.8941, 0.4411], ["O", 0.9324, 0.1534, 0.8059], ["O", 0.7419, 0.311, 0.6423], ["O", 0.8916, 0.3001, 0.3291], ["O", 0.4363, 0.7561, 0.8534], ["O", 0.3863, 0.7839, 0.6241], ["O", 0.9116, 0.4375, 0.4325], ["O", 0.4824, 0.738, 0.3649], ["O", 0.5025, 0.5753, 0.4488], ["O", 0.6199, 0.1407, 0.3482], ["Nb", 0.5793, 0.5277, 0.5104], ["O", 0.004, 0.9965, 0.7759], ["Nb", 0.1166, 0.6548, 0.5809], ["O", 0.011, 0.3585, 0.5172], ["O", 0.7044, 0.2905, 0.2605], ["O", 0.8165, 0.5598, 0.2666], ["O", 0.9515, 0.3243, 0.6794], ["Nb", 0.3138, 0.1794, 0.6903], ["O", 0.6871, 0.5316, 0.6299], ["O", 0.4238, 0.9596, 0.7013], ["O", 0.9675, 0.4141, 0.8491], ["O", 0.6775, 0.6735, 0.3628], ["O", 0.3574, 0.7446, 0.4466], ["O", 0.516, 0.2339, 0.69], ["O", 0.9278, 0.9682, 0.888], ["Nb", 0.2054, 0.3925, 0.5309], ["O", 0.9602, 0.7407, 0.6106], ["Nb", 0.5078, 0.0977, 0.7482], ["O", 0.2004, 0.2657, 0.6977], ["O", 0.0313, 0.6252, 0.5133], ["O", 0.4059, 0.3191, 0.6349], ["O", 0.6083, 0.0267, 0.6339], ["O", 0.8986, 0.0337, 0.5031], ["O", 0.1021, 0.9819, 0.4581], ["O", 0.5586, 0.4091, 0.2382], ["O", 0.1854, 0.6783, 0.831], ["Nb", 0.0052, 0.5723, 0.8041], ["O", 0.8083, 0.7516, 0.6939], ["Nb", 0.9908, 0.3694, 0.3867], ["Nb", 0.3135, 0.4592, 0.7254], ["O", 0.5671, 0.3758, 0.5464], ["Nb", 0.4817, 0.1836, 0.3484], ["O", 0.2945, 0.0329, 0.6455], ["Nb", 0.9915, 0.1076, 0.5657], ["O", 0.5081, 0.1583, 0.5913], ["O", 0.5282, 0.9823, 0.9079], ["O", 0.1668, 0.1783, 0.3993], ["Si", 0.6796, 0.4165, 0.2738], ["O", 0.9659, 0.2165, 0.4183], ["O", 0.3484, 0.5384, 0.6592], ["Nb", 0.9942, 0.0639, 0.4377], ["O", 0.2417, 0.4732, 0.4619], ["Si", 0.3021, 0.6362, 0.8276], ["O", 0.1328, 0.05, 0.5681], ["O", 0.3798, 0.1624, 0.4938], ["O", 0.9323, 0.4854, 0.5892], ["O", 0.1025, 0.0318, 0.6819], ["O", 0.7253, 0.2909, 0.5148], ["O", 0.0248, 0.5048, 0.7459], ["Nb", 0.2705, 0.1151, 0.4318], ["Nb", 0.7774, 0.16, 0.6603], ["O", 0.2381, 0.4904, 0.8577], ["O", 0.6306, 0.4015, 0.3355], ["Nb", 0.8513, 0.9505, 0.8279], ["O", 0.1445, 0.3328, 0.7734], ["Nb", 0.0974, 0.9308, 0.6199], ["O", 0.7815, 0.7672, 0.8033], ["O", 0.1714, 0.508, 0.3676], ["O", 0.6844, 0.9446, 0.8418], ["O", 0.8715, 0.9339, 0.3956], ["O", 0.4443, 0.2872, 0.4016], ["O", 0.4133, 0.1729, 0.2874], ["O", 0.0981, 0.623, 0.6548], ["O", 0.4898, 0.9921, 0.8087], ["O", 0.8234, 0.5417, 0.8097], ["Nb", 0.4218, 0.9666, 0.623], ["O", 0.1223, 0.2857, 0.5918], ["Nb", 0.5778, 0.3446, 0.625], ["O", 0.8582, 0.1338, 0.5984], ["O", 0.2101, 0.8485, 0.5882], ["O", 0.8702, 0.0749, 0.7009], ["O", 0.5769, 0.0146, 0.2455], ["O", 0.6829, 0.1474, 0.7285], ["O", 0.0221, 0.7456, 0.7683], ["O", 0.5821, 0.2927, 0.7945], ["O", 0.4026, 0.4946, 0.5495], ["Nb", 0.7226, 0.143, 0.2869], ["O", 0.2252, 0.5768, 0.5651], ["H", 0.5401, 0.9199, 0.2521], ["H", 0.4762, 0.3246, 0.2455], ["H", 0.846, 0.5901, 0.2317], ["H", 0.959, 0.2105, 0.253], ["H", 0.0274, 0.133, 0.9012], ["H", 0.5325, 0.3362, 0.7825], ["H", 0.485, 0.0355, 0.9061], ["H", 0.675, 0.3656, 0.799]]}, "structure_after_r2scan": {"lattice_angstrom": [[11.46, 0.0, 0.0], [-5.73, 9.924, 0.0], [0.0, 0.0, 25.726]], "sites_fractional": [["Mo", 0.2386, 0.66, 0.0717], ["Se", 0.9057, 0.3265, 0.0068], ["Se", 0.9056, 0.328, 0.136], ["Mo", 0.4053, 0.9939, 0.0718], ["Se", 0.0731, 0.6611, 0.0066], ["Se", 0.0714, 0.6599, 0.136], ["Mo", 0.2391, 0.1598, 0.0719], ["Se", 0.9059, 0.8278, 0.007], ["Se", 0.9055, 0.8264, 0.1365], ["Mo", 0.4054, 0.4944, 0.0714], ["Se", 0.0724, 0.159, 0.0082], ["Se", 0.0723, 0.1604, 0.1367], ["Mo", 0.5726, 0.8274, 0.0716], ["Se", 0.2383, 0.4935, 0.0068], ["Se", 0.2389, 0.4937, 0.1363], ["Mo", 0.5727, 0.3289, 0.0713], ["Se", 0.2393, 0.9938, 0.0069], ["Se", 0.2389, 0.9934, 0.1366], ["Mo", 0.7393, 0.6608, 0.0714], ["Se", 0.4048, 0.3273, 0.0069], ["Se", 0.4052, 0.3274, 0.1354], ["Mo", 0.905, 0.9931, 0.0722], ["Se", 0.5724, 0.6611, 0.0068], ["Se", 0.5726, 0.6604, 0.1362], ["Mo", 0.739, 0.1606, 0.0717], ["Se", 0.4052, 0.8266, 0.0073], ["Se", 0.4055, 0.8268, 0.1361], ["Mo", 0.9059, 0.4939, 0.0708], ["Se", 0.5721, 0.1618, 0.0077], ["Se", 0.5722, 0.1626, 0.1358], ["Mo", 0.0724, 0.8274, 0.0716], ["Se", 0.7393, 0.4947, 0.0064], ["Se", 0.7407, 0.4946, 0.1356], ["Mo", 0.0722, 0.3271, 0.0717], ["Se", 0.7396, 0.994, 0.0071], ["Se", 0.7385, 0.9938, 0.1364], ["O", 0.7026, 0.6575, 0.5411], ["O", 0.5626, 0.0639, 0.4632], ["O", 0.8603, 0.1676, 0.2531], ["Nb", 0.9079, 0.4195, 0.5167], ["O", 0.587, 0.7063, 0.6243], ["Nb", 0.9999, 0.176, 0.736], ["O", 0.3344, 0.6151, 0.7744], ["Nb", 0.5394, 0.4915, 0.3884], ["O", 0.6878, 0.9729, 0.3243], ["O", 0.0323, 0.2404, 0.9012], ["O", 0.3052, 0.0361, 0.3873], ["Nb", 0.7624, 0.7122, 0.6206], ["O", 0.4986, 0.763, 0.538], ["O", 0.8696, 0.9092, 0.6047], ["O", 0.3722, 0.4768, 0.3647], ["Nb", 0.4954, 0.8711, 0.4832], ["Si", 0.5211, 0.9278, 0.8495], ["Nb", 0.9157, 0.4601, 0.6748], ["Nb", 0.6464, 0.8356, 0.3689], ["Nb", 0.0516, 0.3479, 0.8453], ["O", 0.2195, 0.2552, 0.4871], ["O", 0.2988, 0.1099, 0.7486], ["Nb", 0.8286, 0.6815, 0.7572], ["Nb", 0.5309, 0.1556, 0.5168], ["O", 0.8223, 0.53, 0.7076], ["Nb", 0.3158, 0.5793, 0.4043], ["O", 0.4454, 0.96, 0.5427], ["O", 0.6413, 0.4835, 0.4488], ["Nb", 0.4154, 0.6463, 0.5987], ["O", 0.4301, 0.4256, 0.7444], ["O", 0.6338, 0.8797, 0.4397], ["O", 0.9097, 0.1797, 0.804], ["O", 0.7296, 0.303, 0.6481], ["O", 0.8578, 0.3082, 0.336], ["O", 0.4237, 0.7671, 0.8595], ["O", 0.3473, 0.7655, 0.618], ["O", 0.9001, 0.4349, 0.4413], ["O", 0.457, 0.7352, 0.3643], ["O", 0.4803, 0.5664, 0.4498], ["O", 0.5888, 0.134, 0.3449], ["Nb", 0.5652, 0.5161, 0.5088], ["O", 0.9998, 0.0377, 0.7709], ["Nb", 0.1219, 0.6435, 0.5879], ["O", 0.0005, 0.3308, 0.5167], ["O", 0.6923, 0.2997, 0.2602], ["O", 0.8089, 0.5669, 0.2782], ["O", 0.93, 0.303, 0.6924], ["Nb", 0.2807, 0.174, 0.6841], ["O", 0.6742, 0.5152, 0.6278], ["O", 0.3831, 0.9463, 0.699], ["O", 0.9559, 0.4376, 0.8535], ["O", 0.6449, 0.6619, 0.3581], ["O", 0.3483, 0.7511, 0.448], ["O", 0.4868, 0.2229, 0.6891], ["O", 0.896, 0.9861, 0.8821], ["Nb", 0.202, 0.3766, 0.5259], ["O", 0.942, 0.7323, 0.611], ["Nb", 0.4597, 0.0807, 0.7484], ["O", 0.1799, 0.2718, 0.6996], ["O", 0.0346, 0.6122, 0.5214], ["O", 0.3869, 0.3169, 0.6327], ["O", 0.5773, 0.9987, 0.6385], ["O", 0.8941, 0.0457, 0.4994], ["O", 0.078, 0.9815, 0.4571], ["O", 0.5596, 0.4333, 0.2394], ["O", 0.1779, 0.6902, 0.8293], ["Nb", 0.9967, 0.5877, 0.8047], ["O", 0.7801, 0.7343, 0.6928], ["Nb", 0.9678, 0.368, 0.3902], ["Nb", 0.3046, 0.4665, 0.7304], ["O", 0.5481, 0.3632, 0.5456], ["Nb", 0.4537, 0.1813, 0.3477], ["O", 0.2784, 0.0366, 0.6358], ["Nb", 0.9414, 0.0828, 0.5683], ["O", 0.5048, 0.152, 0.593], ["O", 0.5608, 0.0107, 0.9035], ["O", 0.1325, 0.1597, 0.3914], ["Si", 0.6694, 0.4246, 0.2767], ["O", 0.9441, 0.2083, 0.4158], ["O", 0.3373, 0.5428, 0.6638], ["Nb", 0.9667, 0.0493, 0.4282], ["O", 0.2188, 0.4829, 0.4649], ["Si", 0.2942, 0.6466, 0.8314], ["O", 0.0902, 0.0214, 0.5564], ["O", 0.3764, 0.1431, 0.4903], ["O", 0.9361, 0.4682, 0.5957], ["O", 0.0864, 0.0373, 0.6683], ["O", 0.7231, 0.2908, 0.523], ["O", 0.0157, 0.5062, 0.7503], ["Nb", 0.2482, 0.1214, 0.4347], ["Nb", 0.7386, 0.1396, 0.6671], ["O", 0.2231, 0.5023, 0.8623], ["O", 0.605, 0.3958, 0.3366], ["Nb", 0.8341, 0.9713, 0.8198], ["O", 0.1347, 0.3527, 0.7771], ["Nb", 0.0805, 0.9239, 0.6113], ["O", 0.7842, 0.7895, 0.7986], ["O", 0.1477, 0.5094, 0.3698], ["O", 0.6578, 0.9457, 0.8236], ["O", 0.8498, 0.9152, 0.3869], ["O", 0.4132, 0.2881, 0.4008], ["O", 0.3892, 0.1754, 0.2868], ["O", 0.0882, 0.6172, 0.6609], ["O", 0.4488, 0.9845, 0.8101], ["O", 0.8072, 0.548, 0.808], ["Nb", 0.396, 0.9547, 0.6208], ["O", 0.1038, 0.2472, 0.5815], ["Nb", 0.557, 0.3295, 0.6258], ["O", 0.8244, 0.1282, 0.6002], ["O", 0.1927, 0.839, 0.5868], ["O", 0.8307, 0.0584, 0.7037], ["O", 0.5737, 0.025, 0.2405], ["O", 0.6379, 0.1291, 0.7301], ["O", 0.0083, 0.7523, 0.7661], ["O", 0.5444, 0.2795, 0.7932], ["O", 0.3945, 0.4911, 0.5507], ["Nb", 0.704, 0.1487, 0.2863], ["O", 0.2125, 0.5471, 0.5705], ["H", 0.5307, 0.9298, 0.2338], ["H", 0.4732, 0.3505, 0.2393], ["H", 0.866, 0.5941, 0.2481], ["H", 0.9505, 0.1904, 0.2623], ["H", 0.9873, 0.1398, 0.9019], ["H", 0.5046, 0.3324, 0.7803], ["H", 0.506, 0.0464, 0.9166], ["H", 0.6389, 0.3442, 0.799]]}, "definitions": "The barrier for holes is the channel's valence edge less the insulator's, and that for electrons is the insulator's conduction edge less the channel's. By our own rule, the glass's valence edge passes over one filled level for every 20 anions, which in oxides usually puts it 0.2 to 0.7 eV under the highest, and with nitrogen can put it further. Its conduction edge passes over up to as many empty levels that are spread over fewer than ten atoms.", "run_times": ["r²SCAN and HSE06 on the channel in our DFT code, 2 runs (3 to 12 atoms): 10 to 58 s each on 16 vCPUs (AMD EPYC).", "melt, quench and vibrations of the glass with PET-MAD, 6 runs (100 atoms): 766 to 1,734 s each on 4 vCPUs (AMD EPYC, Intel Xeon).", "r²SCAN relaxation of the glass in our DFT code, 6 runs (100 atoms): 225 to 1,044 s each on 16 vCPUs (AMD EPYC, Intel Xeon).", "levels of the glass in our DFT code, once with HSE06 and twice with dielectric-dependent PBE0, 6 runs (100 atoms): 267 to 774 s each on 16 vCPUs (AMD EPYC, Intel Xeon).", "melt and quench of the film with PET-MAD, 16 runs (126 atoms): 2,004 to 3,536 s each on 4 vCPUs (AMD EPYC).", "relaxation of the sheet on the film with PET-MAD and D3, 16 runs (162 atoms): 391 to 1,200 s each on 4 vCPUs (AMD EPYC).", "r²SCAN+rVV10 relaxation of the stack in our DFT code, 16 runs (162 atoms): 89 to 270 s each on 16 vCPUs (AMD EPYC, Intel Xeon)."]}